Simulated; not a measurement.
{"formula": "ScPd6Au", "space_group": "P4/mmm", "property": "optical response and colour of a metal", "method": {"name": "r²SCAN", "program": "dft", "known_error": "In our tests on 21 metals, its reflectance near 633 nm missed the measured one by 4 percentage points in the median, but by 19 to 28 in copper, TiN and AuAl₂, and in an earlier test by 38 in VN."}, "notes": ["The spectrum is that of independent particles, without local fields or spin–orbit coupling. The free electrons' damping isn't calculated, but taken as 0.1 eV. The transitions between bands are smeared by 0.1 eV, and their lifetimes, which would smooth peaks and dips, are left out.", "A reflectance is a flat surface's at normal incidence, and the colour is that of its mirror reflection in daylight. They and ε are means over polarisations. The film is free-standing and has that mean ε, and the sunlight is AM1.5G. The sphere is far smaller than the wavelength, and a value for a range is a mean over photon energy. The dip is the lowest clear local minimum from 390 to 750 nm, and its place is only rough.", "The lowest plasmon is taken as the first energy at which ε₁ rises through zero with an ε₂ under 2, or under 5 if that zero is sharp. The strongest peak of energy loss can lie far higher. Over 8 eV ε₁ often grazes zero, so the plasmon can be many eV wide, and another zero could have counted. Its energy hasn't been tested against measurement."], "values": {"unscreened_plasma_energy_of_free_electrons_eV": 4.87, "least_unscreened_plasma_energy_over_polarisations_eV": 4.42, "polarisation_of_plasmon_and_onset": "across c", "lowest_plasmon_eV": 8.48, "interband_onset_eV": null, "reflectance_percent": {"450 nm": 62, "550 nm": 57, "633 nm": 49, "650 nm": 49}, "permittivity_at_633_nm": {"ε1": 3.8, "ε2": 18}, "dip_in_reflectance": {"wavelength_nm": 650, "reflectance_percent": 49}, "interband_ε2": {"0.5 eV": 71, "0.75 eV": 38, "1 eV": 43, "1.25 eV": 31, "1.5 eV": 22, "2 eV": 18, "3 eV": 15, "5 eV": 5.8}, "colour_CIELAB": {"L*": 80, "a*": -5, "b*": -6, "C*": 8}, "sunlight_absorbed_by_an_opaque_piece_percent": 37, "daylight_through_a_10_nm_film_percent": 18, "width_of_hyperbolic_range_eV": 0.0, "absorption_of_a_small_sphere_in_water_um2_per_um3": {"400 to 700 nm": 13, "700 to 1350 nm": 5.5}, "mean_interband_ε2_from_800_to_2500_nm": 38}, "structure": {"cell": {"a": 5.554, "c": 4.052}, "sites": [["Sc", "1a", 0, 0, 0], ["Pd", "2f", 0, 0.5, 0], ["Pd", "4k", 0.2487, 0.2487, 0.5], ["Au", "1c", 0.5, 0.5, 0]], "relaxed_in": "r²SCAN", "starting_structure": "a calculated one from the Alexandria database"}, "ground_state": {"method": "r²SCAN", "program": "dft", "energy_above_hull_meV_per_atom": 18, "magnetic_order": "none"}, "notes_on_the_results": {"notes": ["The free electrons' plasma energy is 4.87 eV (5.1 across c and 4.4 along c). The plasmon is given for light polarised across c, where the crystal conducts best. That polarisation's ε₁ first rises through zero at 1.84 eV, but with an ε₂ of 17 that is too damped to count as a plasmon. The lowest zero that is sharp, or has little loss, is the plasmon at 8.48 eV.", "Up to 8 eV, the mean ε₂ of the transitions between bands has a local peak of 29 at 2.3 eV. For light polarised across c, the ε₂ of the transitions between bands is already over 1 at 0.3 eV, the lowest energy that is looked at, so no onset is given. A clear window, in which it stays under 1 just above the plasmon, is looked for only where the plasmon lies under 5 eV.", "At 633 nm, depending on the polarisation, it reflects 50% across c and 45% along c, a contrast of 5 points.", "Between 0.5 and 5 eV, a small sphere of it in water absorbs with its most prominent peak at 1.80 eV, where its cross-section for each volume is 11 μm² per μm³ and ε is −0.50 + 15i for the polarisation that absorbs most. By 5 eV that cross-section has risen further, to 91. The sphere's plasmon needs ε₁ near −3.5 and a small ε₂.", "From 0.81 eV to 1.03 eV, ε₁ is negative for one polarisation and positive for another, and that is the widest of several such stretches. But to count as hyperbolic it has to be larger in size than ε₂ in both, and no such range is 0.05 eV wide. Within that stretch it comes nearest at 0.92 eV, where ε is −22 + 42i across c and 9.5 + 48i along c."]}, "run_times": {"this_property": ["r²SCAN single point with independent-particle optics (8 atoms, 448 k-points, 112-point k-mesh for the optics, 145 bands, k·p interpolation between the k-points): 1.8 min on 4 vCPUs (AMD EPYC)."]}}